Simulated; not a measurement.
{"film": "amorphous In–Ga oxide (In:Ga = 1:1)", "defect": "two H in an oxygen vacancy", "method": "Plane-wave PAW DFT in VASP 6.6.1, with the potentials In_d, Ga_d_GW, Zn, O and H, at 450 eV, in a periodic amorphous cell of about 72 metal atoms, made self-consistent at the one k-point (¼, ¼, ¼). Each run begins with a rough one in PBEsol, which in a charged cell gives a BRMIX warning, as it starts from neutral atoms. Every run is a single point at a structure that r²SCAN relaxed in our DFT code, in a cell that a learned potential had quenched. A defect's structure is a minimum from a search about one site. It needn't be the lowest there, nor its charge the stable one. The cell has one defect for about 100 O, and a uniform background cancels any charge. Its O are matched to the perfect film's by the least movement, which also names any vacant site, and a distance from the defect is from the nearest of that site and its H. r²SCAN and LAK are meta-GGAs, and HSE06 is a screened hybrid. A shift is a core electron's binding energy, as XPS sees it, less its element's mean in the perfect cell. An initial-state shift has no hole, and is that of the depth of r²SCAN's 1s level, for the metals too. A shift with the hole comes from the cost in total energy of taking an electron from one atom's O 1s, In 3d, Ga 2p or Zn 2p shell and out of the cell, while the valence electrons relax, without spin, and the atoms and the other core electrons are held. That cost less the 1s level's depth is set against its mean over eight O, or two atoms of that metal, drawn at random from the perfect cell, and the difference is added to the initial-state shift. A defect's cell is aligned with the perfect one on the levels of the half of the atoms that lie furthest from the defect. The atoms described are any hydroxyl's O, the nearest metal to any H on metal and, where electrons are trapped, the nearby metal or pair of metals whose spheres gain most s electrons in r²SCAN. Beside an H, those must also match the metals that hold the electrons in our DFT code. If that leaves no O or no metal, the most changed one is added, which is that within 4 Å whose 1s level the defect moves most, up or down. In, Ga and Zn count as bonded to O within 2.65, 2.35 and 2.5 Å, and to H within 2.45, 2.2 and 2.25, and H to O within 1.3.", "film's_making": "The film is modelled by 8 cubic, periodic and stoichiometric cells of 180 atoms, with no surface and no hydrogen of their own. A learned potential cooled each from a melt, at 10 K/ps from 1,900 to 700 K, at no pressure. r²SCAN relaxed the cells to zero pressure, though a cube keeps a shear stress of about 1 GPa, and aged them: it put a vacancy (neutral, and +2) or a proton at each O, or a hydride beside each metal atom, relaxed, undid that and relaxed again, and kept any form that was over 0.04 eV lower with no O–O or metal–metal bond. A wider search can still find lower ones. A sputtered or ALD film isn't made so, and its structure may differ.", "known_errors": "An initial-state shift can have the wrong sign beside a defect: in our first 450 or so defects, r²SCAN's hole added 0.4 to 1.0 eV at a hydroxyl, and took 0.3 to 1.0 eV from a metal with trapped electrons, 0.2 ± 0.1 from a hydride's metal and 0.1 ± 0.2 from an O beside a vacancy. Beside a charged defect that was alone, with no free carriers, the shifts would be roughly 0.2 eV higher for each positive charge and lower for each negative one, which can be 100% of them, and that isn't added. The few drawn atoms leave the zero of the shifts with a hole unsure by about 0.04 eV, or 8% of a shift of 0.5 eV. In five defects' cells, a cutoff of 600 eV or four k-points moved r²SCAN's shifts by at most 0.01 eV, or 2% of their mean size. Between gases, such shifts were within about 5% of those of PySCF with all electrons, though each metal had only two or three gases. No larger cell was tried, and no second code has repeated a film.", "lab_check": "Against hydroxyls' measured O 1s shifts in eight crystalline hydroxides and oxyhydroxides, r²SCAN's were 14% (0.16 eV) off on average, mostly too small, which passes our bar of 25%. LAK's and HSE06's were 12% off. In amorphous InGaZnO₄, ZnGa₂O₄ and ZnAl₂O₄, seven separations of O 1s from a metal's line, less the same in that metal's own oxide, were 92% (0.23 eV) off in r²SCAN, which misses that bar, though the sources themselves scatter by 0.1 to 0.3 eV. The shifts of metal–metal bonds in GaSe and InSe had the right sign and were 33% too small, but are too few for a test. No shift at a vacancy or a hydride was checked.", "series": "XPS shifts: pairs of H in oxygen vacancies in amorphous In–Ga oxide (In:Ga = 1:1)", "cell": {"name": "cell 5, site 122", "atoms_with_no_defect": "In36 Ga36 O108", "side_Å": 13.21, "film's_density_g/cm³": 6.02}, "charge": "+2", "hydrogen_is": "one H on metal and a hydroxyl", "metals_about_the_vacant_site_in_the_perfect_film": "In2Ga2", "atoms_within_4_Å_of_the_defect_or_described_below,_by_their_numbers_in_this_cell,_xyz_in_Å": "the vacant site: -0.05 -0.56 0.10; H 179: 0.00 0.00 0.00; H 180: 0.30 2.57 0.47; O 86: -0.67 2.44 0.39; Ga 66: -1.27 0.77 -0.76; O 173: 1.81 3.62 1.02; O 152: 0.60 -2.58 -0.08; In 32: 2.05 -0.15 0.84; Ga 45: 0.25 -1.88 -1.73; O 80: 0.83 3.39 -1.78; O 84: -1.14 -0.74 -2.13; In 11: -1.14 3.85 -1.16; O 125: 2.23 1.19 -0.74; In 18: -1.48 2.86 2.44; Ga 47: 0.77 5.17 1.31; O 81: -2.67 0.80 0.45; In 21: 2.75 3.29 -0.81; O 178: 0.23 4.19 2.88; O 76: -0.70 0.98 2.74; Ga 54: 2.26 2.93 2.64; In 25: -2.22 -0.28 2.13; O 82: -0.58 5.43 0.12; O 116: -1.56 -2.21 2.36; O 95: 1.75 -1.12 -2.47; In 15: -0.96 -3.61 1.00; O 87: 1.77 -0.83 2.86; O 112: 3.20 1.41 1.82; Ga 42: 2.27 0.66 -2.47; O 140: -2.05 1.95 -1.96; O 154: 3.25 -1.83 0.44; Ga 64: 2.29 -3.40 0.60; O 161: -2.50 -3.42 -0.53; O 155: -2.68 4.47 1.99; O 78: 2.55 5.45 -0.83; O 88: 1.04 -3.68 2.13; O 109: 1.79 1.76 3.98; O 137: -0.22 -3.56 -2.47", "atoms": [{"line": "O 1s of atom 86", "is": "a hydroxyl's O", "neighbours_(and_how_many_O_each_metal_has)": "Ga at 2.12 Å (4 O), In at 2.15 Å (6 O), In at 2.24 Å (6 O); H at 0.978 Å", "from_the_defect_Å": 0.98, "in_the_perfect_film": "Ga at 1.91 Å (5 O), In at 2.09 Å (6 O), In at 2.11 Å (5 O)", "moved_from_there_Å": 0.26, "initial-state_shift_in_r²SCAN_eV": 0.62, "of_which_the_change_from_the_perfect_film_eV": 1.47, "shift_with_the_hole_eV": {"r²SCAN": 1.22, "LAK": 1.32, "HSE06": 1.21}}, {"line": "Ga 2p of atom 66", "is": "the nearest metal to an H on metal", "neighbours": "O at 1.85, 1.86, 2.04 and 2.12 Å; H at 1.67 Å; nearest metal Ga at 3.10 Å", "from_the_defect_Å": 1.67, "in_the_perfect_film": "O at 1.90, 1.91, 1.91, 2.01 and 2.04 Å; nearest metal In at 2.99 Å", "moved_from_there_Å": 0.09, "initial-state_shift_in_r²SCAN_eV": 0.36, "of_which_the_change_from_the_perfect_film_eV": 0.49, "shift_with_the_hole_eV": {"r²SCAN": 0.14, "LAK": 0.19, "HSE06": 0.15}}], "other_atoms_within_4_Å": {"columns": "the atom (and its neighbours), its distance from the defect in Å, its initial-state shift in r²SCAN, and the change in that from the perfect film, in eV", "rows": ["O 173 (InGa2) 1.92 0.02 0.34", "O 152 (InGa2, was InGa3) 2.14 0.33 -0.30", "In 32 (4 O and 1 H, was 5 O) 2.22 0.85 0.48", "Ga 45 (4 O, was 5 O) 2.28 0.36 0.27", "O 80 (In3) 2.45 -0.98 0.22", "O 84 (Ga3) 2.48 0.67 0.51", "In 11 (6 O) 2.52 -0.38 0.43", "O 125 (In2Ga) 2.63 0.04 0.25", "In 18 (6 O, was 5 O) 2.67 -0.11 -0.01", "Ga 47 (4 O) 2.77 -0.42 -0.02", "O 81 (InGa2) 2.83 -0.02 0.01", "In 21 (6 O) 2.86 -0.29 0.32", "O 178 (In2Ga, was In2Ga2) 2.91 -0.12 -0.21", "O 76 (In3) 2.95 -0.36 -0.01", "Ga 54 (4 O, was 5 O) 2.96 -0.12 0.18", "In 25 (5 O) 2.99 -0.23 -0.13", "O 82 (In2Ga) 3.01 -0.36 0.07", "O 116 (In3) 3.18 -0.33 -0.13", "O 95 (InGa2) 3.19 0.57 0.49", "In 15 (5 O) 3.31 0.11 -0.05", "O 87 (In3Ga) 3.32 0.36 0.17", "O 112 (In3Ga) 3.41 -0.01 0.11", "Ga 42 (4 O) 3.42 -0.08 0.23", "O 140 (InGa2) 3.43 -0.15 0.34", "O 154 (In2Ga) 3.55 -0.02 0.05", "Ga 64 (5 O) 3.72 0.32 0.07", "O 161 (In2Ga) 3.82 0.30 0.05", "O 155 (In2Ga) 3.84 -0.50 0.06", "O 78 (In2Ga) 3.88 -0.83 0.01", "O 88 (In2Ga2) 3.89 0.48 0.04", "O 109 (In3Ga) 3.91 -0.25 0.10", "O 137 (Ga3) 3.95 0.88 0.84"]}, "initial-state_shifts_in_r²SCAN_of_the_cell's_106_O_other_than_a_hydroxyl's": {"mean_change_from_the_perfect_film_of_the_21_within_4_Å_eV": 0.14, "greatest_eV": {"here": 0.95, "at_the_same_sites_in_the_perfect_film": 0.98}, "number_over_+0.8_eV": {"here": 4, "at_the_same_sites_in_the_perfect_film": 2}}, "rough_addition_to_the_shifts_beside_the_defect_if_it_were_alone,_with_no_background_or_free_carriers,_as_a_point_charge_in_the_film's_calculated_static_permittivity_eV": 0.4, "mean_seconds_for_one_hole_on_16_vCPUs,_with_the_last_two_starting_from_r²SCAN's_orbitals": {"the start in PBEsol": 246, "r²SCAN": 442, "LAK": 514, "HSE06": 2566}, "run_times": ["r²SCAN ground state, with core levels and field gradients, in VASP, 2 runs (180 to 181 atoms): 744 to 792 s each on 16 vCPUs (AMD EPYC, Intel Xeon).", "single points with a core hole in r²SCAN, then LAK, then HSE06, in VASP, 2 runs (181 atoms): 3,274 to 4,265 s each on 16 vCPUs (AMD EPYC, Intel Xeon).", "LAK ground state, with core levels and field gradients, in VASP (181 atoms): 961 s on 16 vCPUs (Intel Xeon).", "HSE06 ground state, with core levels and field gradients, in VASP (181 atoms): 2,937 s on 16 vCPUs (AMD EPYC)."]}